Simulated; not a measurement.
{"formula": "Eu2IrH5", "space_group": "I4mm", "property": "band gap", "method": {"name": "HSE06, without phonons or spin–orbit coupling", "program": "our DFT code", "known_error": "In our tests on three rock-salt chalcogenides of divalent europium, HSE06's gap was 1 to 1.5 eV narrower than the measured one, and we have no test on its other compounds."}, "notes": ["The least direct gap is taken within one spin.", "With divalent europium this gap depends on the code: VASP's is usually about 0.3 eV narrower than our DFT code's.", "HSE06 with spin–orbit coupling isn't set up here for magnets.", "Spin–orbit coupling, which is left out, may change this gap.", "Coordinates of k are in the reciprocal axes of the conventional cell.", "The remaining notes are on the crystal's structure and ground state.", "r²SCAN can make the volume of a compound of divalent Eu 5% too small.", "r²SCAN puts europium's filled 4f states too high, so the real gap may be much wider than r²SCAN's.", "r²SCAN can choose the wrong magnetic order, or give one to a crystal that really has none."], "structure": {"cell": {"a": 5.226, "c": 7.703}, "sites": [["Eu", "4b", 0, 0.5, 0], ["Ir", "2a", 0, 0, 0.2451], ["H", "2a", 0, 0, 0.0133], ["H", "8c", 0.2277, 0.2277, 0.2544]], "relaxed_in": "r²SCAN", "starting_structure": "a calculated one, made by putting other elements into a structure from the Materials Project or the Crystallography Open Database and relaxing it with the learned potential PET-OMat"}, "values": {"band_gap_eV": 0.89, "gap_type": "indirect", "valence_top_at": "zone-boundary point k = (0.5, 0.5, 0)", "conduction_bottom_at": "zone-boundary point k = (0, 0, 1)", "least_direct_gap_eV": 1.03, "least_direct_gap_at": "zone-boundary point k = (0.5, 0.5, 0)", "band_gap_with_spin_orbit_eV": null}, "ground_state": {"method": "r²SCAN", "program": "our DFT code", "energy_above_hull_meV_per_atom": 0, "band_gap_eV": 0.15, "band_gap_with_spin_orbit_eV": 0.0, "magnetic_order": "ferromagnetic"}, "notes_on_the_results": {"notes": ["Both edges belong to the majority spin."]}, "run_times": {"this_property": ["Our DFT code, HSE06 single point with band energies (8 atoms, 75 k-points, bands at 7 k-points, spin-polarised): 14 s on 16 vCPUs (AMD EPYC).", "Our DFT code, PBEsol+U single point (8 atoms, 3×3×3 k-mesh, spin-polarised): 5 s on 4 vCPUs (AMD EPYC).", "Our DFT code, HSE06 single point (8 atoms, 75 k-points, spin-polarised): 10 s on 16 vCPUs (AMD EPYC).", "Together these used 6.7 vCPU-minutes."]}}